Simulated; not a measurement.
{"formula": "La2FeSi3", "space_group": "Fmmm", "property": "plasma frequency and Fermi velocity", "method": {"name": "r²SCAN", "program": "The DFT code and BoltzTraP2 26.3.1", "known_error": "In our tests on 28 metals, its plasma frequencies missed the measured ones by 13% in the median and were mostly too high, most of all in the magnets Fe and FeSn, at 1.7 and 2.6 times the measured."}, "notes": ["BoltzTraP2 interpolated the bands from 195 irreducible k-points. The sums over the Fermi surface are at 300 K, without spin–orbit coupling. The plasma frequency is Drude's, unscreened. All electrons are taken to have one mean free path λ, which isn't calculated. Correlations that make electrons heavier are left out.", "These are the figures of the magnetic order that is given, and can change much with that order.", "The remaining notes are on the crystal's structure and ground state.", "r²SCAN puts the magnetic metals Cr, Fe and Co too low in energy beside many of their compounds, so one that has been made can seem unstable, most of all where that element is among its competing phases.", "r²SCAN can give a metal moments that are too large, or that the real one lacks, and can choose the wrong order."], "structure": {"cell": {"a": 8.293, "b": 8.805, "c": 14.304}, "sites": [["La", "8f", 0.25, 0.25, 0.25], ["La", "8h", 0, 0.2466, 0], ["Fe", "8i", 0, 0, 0.3349], ["Si", "8i", 0, 0, 0.1705], ["Si", "16n", 0.2439, 0, 0.4151]], "relaxed_in": "r²SCAN", "starting_structure": "a guess, made by putting other elements into a known structure and scaling its cell"}, "values": {"plasma_frequency_eV": 1.34, "rms_fermi_velocity_1e5_m_per_s": 2.22, "resistivity_times_mean_free_path_1e-16_ohm_m2": 70.7, "lowest_plasma_frequency_eV": 0.86, "highest_plasma_frequency_eV": 1.96, "resistivity_times_mean_free_path_along_best_axis_1e-16_ohm_m2": 39.8, "resistivity_times_mean_free_path_along_worst_axis_1e-16_ohm_m2": 123}, "ground_state": {"method": "r²SCAN", "program": "dft", "energy_above_hull_meV_per_atom": 5, "magnetic_order": "antiferromagnetic"}, "notes_on_the_results": {"notes": ["The plasma frequency is 1.96 eV along b, 0.89 along a and 0.86 along c, with a root mean square of 1.34. On their own k-mesh, these sums have 0.30 states per eV and atom at the Fermi level.", "The resistivity times λ is 39.8 × 10⁻¹⁶ Ω m² along b, 109 along a and 123 along c, with a harmonic mean of 70.7."]}, "run_times": {"this_property": ["r²SCAN single point with band energies, 5 runs (24 atoms, 180 k-points, spin-polarised): from 43 s (bands at 36 k-points) to 2.3 min (bands at 320 k-points) on 16 vCPUs (AMD EPYC), summing to 7.5 min.", "BoltzTraP2, band interpolation and Boltzmann transport, 3 runs (24 atoms): from 3 s (16 bands, 36 irreducible k-points) to 4 s (16 bands, 195 irreducible k-points) on 4 vCPUs (Intel Xeon), summing to 10 s.", "Together these used 2.0 vCPU-hours."]}}